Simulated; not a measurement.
{"formula": "ZrTi2Pd4Sb4", "space_group": "Pm", "property": "Bader charges", "method": {"name": "r²SCAN, with Bader's analysis of the density", "program": "our DFT code", "known_error": "In our tests on over 100 crystals, our DFT code's and VASP's mean charges of an element differed by 0.01 e in the median, and by about 0.3 e at most, in perchlorates, where our DFT code's match a calculation with all the electrons."}, "notes": ["Sites are numbered by element in the order of the structure's list, and are given only where an element's atoms differ by 0.05 e or more.", "A Bader charge is not an oxidation state: in a salt it's usually smaller, and in an alloy it also counts how the atoms share the space.", "Our own script averages the atoms' charges, and gives any maximum of the density on a bond between two like atoms of a non-metal or metalloid to those atoms.", "Electrons between the atoms, as in an electride, count as an atom's unless the density has a maximum there.", "The values leave out spin–orbit coupling."], "caution": "The crystal's structure or ground state is in some doubt; see the notes after the results.", "values": {"mean_charges_e": {"Zr": 1.62, "Ti": 1.34, "Pd": -0.67, "Sb": -0.41}, "charges_of_unlike_sites_e": {"Pd1": -0.71, "Pd2": -0.7, "Pd3": -0.64, "Pd4": -0.63, "Sb1": -0.37, "Sb2": -0.64, "Sb3": -0.41, "Sb4": -0.21}, "mean_basin_volumes_Å3": {"Zr": 15.1, "Ti": 11.9, "Pd": 19.7, "Sb": 25.5}}, "structure": {"cell": {"a": 6.658, "b": 4.165, "c": 7.917, "beta": 90.47}, "sites": [["Zr", "1a", 0, 0, 0], ["Ti", "1b", 0.0835, 0.5, 0.4005], ["Ti", "1b", 0.5642, 0.5, 0.4959], ["Pd", "1a", 0.3869, 0, 0.2691], ["Pd", "1a", 0.9064, 0, 0.6403], ["Pd", "1b", 0.1589, 0.5, 0.7605], ["Pd", "1b", 0.6924, 0.5, 0.1357], ["Sb", "1a", 0.3123, 0, 0.5968], ["Sb", "1a", 0.7959, 0, 0.3256], ["Sb", "1b", 0.2927, 0.5, 0.0819], ["Sb", "1b", 0.745, 0.5, 0.8073]], "relaxed_in": "r²SCAN", "starting_structure": "a calculated one from the Open Quantum Materials Database"}, "ground_state": {"method": "r²SCAN", "program": "our DFT code", "energy_above_hull_meV_per_atom": 85, "magnetic_order": "antiferromagnetic"}, "notes_on_the_results": {"notes": ["The remaining notes are on the crystal's structure and ground state.", "Only some starts reach its moments, and DFT often gives such a metal moments that the real one lacks, so this one's may not be real."]}, "run_times": {"this_property": ["Our DFT code, r²SCAN single point with Bader charges (22 atoms, 192 k-points, spin-polarised): 3.3 min on 16 vCPUs (AMD EPYC)."]}}